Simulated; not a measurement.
{"formula": "Zr2Mn4Al3C3", "space_group": "C2/c", "property": "relaxed structure and formation energy", "method": {"name": "r²SCAN", "program": "dft", "known_error": "On magnetic metals in our tests, it missed measured formation enthalpies by 0.08 eV per atom and volumes by 2% on average. Its competing phases and elements may have used any of our builds. Put on one zero, their energies agreed within 0.13 meV per atom in nine of ten, but about one magnetic run in fifty ended in another state."}, "notes": ["A learned potential took the relaxation's first steps, and DFT finished it. No distortion of lower symmetry was looked for, except any that an order of spins or orbitals brings, so the crystal may be unstable against one.", "The hull is built from a list of measured and predicted phases of these elements, in the same method. Most of those were relaxed by a learned potential and then loosely by DFT, which in a few left the potential's cell as it was.", "In our tests the cohesive energies of 22 transition metals missed by 0.4 eV per atom on average, and a compound carries its elements' errors in proportion.", "The states at the Fermi level are averaged over about 0.1 eV.", "A label such as Mn1 counts that element's sites, in the structure's order.", "Our list of phases has no other structure of this formula, so none was compared.", "A non-collinear magnetic order, of which none was calculated, may be lower.", "r²SCAN can give a metal moments that are too large, or that the real one lacks, and can choose the wrong order."], "structure": {"cell": {"a": 9.081, "b": 5.246, "c": 13.139, "beta": 103.26}, "sites": [["Zr", "8f", 0.0443, 0.0851, 0.8872], ["Mn", "8f", 0.1079, 0.4097, 0.0763], ["Mn", "8f", 0.2251, 0.4151, 0.423], ["Al", "4e", 0, 0.4234, 0.25], ["Al", "8f", 0.2462, 0.1593, 0.2497], ["C", "4c", 0.25, 0.25, 0], ["C", "8f", 0.0876, 0.2566, 0.5009]], "relaxed_in": "r²SCAN", "before_relaxation": {"source": "a calculated one from the Open Quantum Materials Database", "space_group": "C2/c", "cell": {"a": 8.953, "b": 5.194, "c": 12.931, "beta": 103.47}, "sites": [["Zr", "8f", 0.0443, 0.0829, 0.884], ["Mn", "8f", 0.1067, 0.4094, 0.0735], ["Mn", "8f", 0.2299, 0.4178, 0.4267], ["Al", "4e", 0, 0.423, 0.25], ["Al", "8f", 0.2459, 0.1613, 0.2493], ["C", "4c", 0.25, 0.25, 0], ["C", "8f", 0.0875, 0.2632, 0.5]]}}, "values": {"formation_energy_eV_per_atom": -0.452, "energy_above_hull_meV_per_atom": 59, "cohesive_energy_eV_per_atom": 5.28, "band_gap_eV": 0.0, "states_at_fermi_level_per_eV_per_atom": 0.35, "unenhanced_sommerfeld_coefficient_mJ_per_K2_per_mol_of_atoms": 0.83, "density_g_per_cm3": 5.66, "volume_Å3_per_atom": 12.69, "magnetic_order": "antiferromagnetic", "kind_of_order_is_decided_in_this_method": true, "net_moment_μB_per_formula_unit": 0.0, "dimensions_of_bonding": 3, "is_polar": false, "nearest_neighbours_Å": {"Mn–C": 1.97, "Zr–C": 2.27, "Al–Al": 2.62}, "neighbours": {"Zr": "3 C (1 at 2.27, 1 at 2.28 and 1 at 2.31 Å), 8 Mn at 2.96 to 3.08 Å, 6 Al at 3.11 to 3.20 Å and 2 Zr at 3.36 and 3.51 Å", "Mn1 and Mn2": "3 C at 1.97 to 2.01 Å, 5 Mn (2 at 2.62 to 2.65 and 3 at 3.00 to 3.05 Å), 3 Al at 2.67 to 2.70 Å and 4 Zr at 2.96 to 3.08 Å", "Al1 and Al2": "4 Al at 2.62 to 2.63 Å, 4 Mn at 2.67 to 2.70 Å and 4 Zr at 3.11 to 3.20 Å", "C1 and C2": "4 Mn at 1.97 to 2.01 Å and 2 Zr at 2.27 to 2.31 Å [CMn₄Zr₂ octahedron, angles 83 to 100°]"}, "lowest_mixture_of_other_formulas": [{"formula": "MnAl", "space_group": "P4/mmm", "share_of_atoms": 0.333, "formation_energy_eV_per_atom": -0.324, "structure_is_from": "the Materials Project"}, {"formula": "ZrC", "space_group": "Fm-3m", "share_of_atoms": 0.333, "formation_energy_eV_per_atom": -1.003, "structure_is_from": "the Materials Project"}, {"formula": "Mn2AlC", "space_group": "P6_3/mmc", "share_of_atoms": 0.333, "formation_energy_eV_per_atom": -0.203, "structure_is_by_analogy": true}], "energy_above_that_mixture_meV_per_atom": 59}, "notes_on_the_results": {"notes": ["Through its 3 C, Zr shares edges with 1 Zr and 2 Mn, and corners with 1 Zr (Zr–C–Zr 180°) and 8 Mn. Through its 3 C, each Mn shares edges with 1 Zr and 2 Mn, and corners with 4 Zr and 5 Mn (Mn–C–Mn 97 to 180°). That count leaves out Al.", "The formation energy is relative to ω-Zr (lower in r²SCAN than its usual form), antiferromagnetic δ-Mn (lower in r²SCAN than its usual form), fcc Al and graphite."]}, "run_times": {"relaxation_and_ground_state": ["The learned potential PET-OMat, first guess at the structure, which DFT may not use (24 atoms): 9 s on 4 vCPUs (AMD EPYC).", "r²SCAN single point (24 atoms, 36 k-points, spin-polarised): 31 s on 4 vCPUs (AMD EPYC).", "r²SCAN single point, 69 runs: from 14 s (24 atoms, 192 k-points, light settings) to 1.7 min (24 atoms, 320 k-points, spin-polarised) on 16 vCPUs (AMD EPYC), summing to 53 min.", "r²SCAN relaxation, 9 runs: from 21 s (24 atoms, 144 k-points, 7 steps) to 1.7 min (48 atoms, 72 k-points, spin-polarised, 6 steps) on 16 vCPUs (AMD EPYC), summing to 8.6 min.", "r²SCAN single point with band energies (48 atoms, 144 k-points, bands at 126 k-points, spin-polarised): 3.2 min on 16 vCPUs (AMD EPYC).", "Together these used 17 vCPU-hours."]}}